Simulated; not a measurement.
{"formula": "CuZn2SeO6", "space_group": "C2/c", "property": "magnetic ground state among collinear orders", "method": {"name": "r²SCAN", "program": "dft", "known_error": "On insulators without a U in our tests, it told rightly whether a magnet has a net moment or is an antiferromagnet in 124 of 135, missed measured ordered moments by 0.4 μB on average, and gave an order to 9 of 22 that really have none. Its competing phases and elements may have used any of our builds. Put on one zero, their energies agreed within 0.13 meV per atom in nine of ten, but about one magnetic run in fifty ended in another state."}, "notes": ["The moments are spins alone, and a site's is that within a sphere whose radius is about 0.4 of its atom's shortest bond.", "A label such as O1 counts that element's sites, in the structure's order."], "caution": "Some of these results are doubtful; see the notes after them.", "values": {"magnetic_order": "antiferromagnetic", "kind_of_order_is_decided_in_this_method": true, "net_moment_μB_per_formula_unit": 0.0, "site_moments_μB": {"Cu": [0.68, -0.68], "O1": [0.07, -0.07], "O2": [0.07, -0.07]}, "list_of_orders": [{"order": "the ground state's order (spins opposed in all of the Cu–Cu pairs at 3.01 Å and half at 5.96 Å)", "energy_meV_per_magnetic_atom": -1.3}, {"order": "spins opposed in all of the Cu–Cu pairs at 3.01 Å and none at 5.96 Å", "energy_meV_per_magnetic_atom": -1.0}, {"order": "spins opposed in half of the Cu–Cu pairs at 3.01 Å and all at 5.96 Å", "energy_meV_per_magnetic_atom": -0.7}, {"order": "spins opposed in half of the Cu–Cu pairs at 3.01 Å and none at 5.96 Å", "energy_meV_per_magnetic_atom": -0.7}, {"order": "parallel spins", "energy_meV_per_magnetic_atom": 0}]}, "structure": {"cell": {"a": 9.332, "b": 8.584, "c": 5.316, "beta": 93.59}, "sites": [["Cu", "4e", 0, 0.0825, 0.25], ["Zn", "8f", 0.1782, 0.3981, 0.287], ["Se", "4e", 0, 0.7436, 0.25], ["O", "8f", 0.0936, 0.2446, 0.0588], ["O", "8f", 0.1143, 0.0974, 0.6451], ["O", "8f", 0.1237, 0.3967, 0.6427]], "relaxed_in": "r²SCAN", "starting_structure": "a calculated one from the Alexandria database"}, "ground_state": {"method": "r²SCAN", "program": "dft", "energy_above_hull_meV_per_atom": 74}, "notes_on_the_results": {"notes": ["By their coarse meshes of k-points, the list's energies can be several meV off.", "Spins are opposed in all of the Cu–Cu pairs at 3.01 Å. The spins form alternating (1 1 −2) layers, 2.5 Å apart.", "This is the lowest state found from 11 collinear starts. The list's distances and energies, per Cu, are from rougher runs with fewer k-points, on the structure relaxed from parallel spins. With the full k-points, and relaxed only where that promised a gain, this state lies 1.3 meV per Cu below parallel spins. Relaxing this order promised next to no gain, so its structure is the one to which the parallel start relaxed. The list leaves out further states, from −0.7 up.", "Without a U, the gap in r²SCAN of a compound with moments on an open d shell can be several times too narrow."]}}